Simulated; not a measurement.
{"formula": "Cu2Sb", "space_group": "P4/nmm", "property": "relaxed structure and ground state", "method": {"name": "r²SCAN0", "program": "dft", "in_general": "The crystal is relaxed with density functional theory in a plane-wave PAW code, using r²SCAN0, a hybrid of r²SCAN with a quarter of exact exchange, with spin. DFT starts from a learned potential's guess (PET-MAD or PET-OMat) where that lies near the starting structure, and from the starting structure too where the guess goes far. A few collinear magnetic orders are tried wherever a moment survives, and the relaxation keeps the starting symmetry unless such an order lowers it. All this is at 0 K, for perfectly ordered crystals, without zero-point energy, spin–orbit coupling, a Hubbard U or long-range dispersion forces. Here r²SCAN relaxes each crystal first and searches its magnetic orders. r²SCAN0 then relaxes it again on a coarser k-mesh, and its energy is corrected to the usual mesh by the change that r²SCAN shows between the two. In HSE06, where we tested it, that leaves an error of about 2 meV per atom in an insulator, and up to 20 in a metal. Where both functionals give a crystal no moments and a gap of over 0.15 eV, and r²SCAN shows that the coarser mesh displaces its structure, that is corrected in the same way."}, "notes": ["r²SCAN0 began from r²SCAN's result, and ran on a coarser k-mesh. Its energy is corrected to the usual mesh by the change that r²SCAN shows between the two, which in a metal leaves it uncertain by 5 to 20 meV per atom."], "structure": {"origin_choice": 2, "cell": {"a": 3.985, "c": 6.119}, "sites": [["Cu", "2a", 0.75, 0.25, 0], ["Cu", "2c", 0.25, 0.25, 0.2731], ["Sb", "2c", 0.25, 0.25, 0.7079]], "relaxed_in": "r²SCAN0", "starting_structure": "a measured one from the Crystallography Open Database", "before_relaxation": {"space_group": "P4/nmm", "origin_choice": 2, "cell": {"a": 4.001, "c": 6.104}, "sites": [["Cu", "2a", 0.75, 0.25, 0], ["Cu", "2c", 0.25, 0.25, 0.27], ["Sb", "2c", 0.25, 0.25, 0.7]]}}, "values": {"volume_Å3_per_atom": 16.19, "density_g_per_cm3": 8.51, "formation_energy_eV_per_atom": -0.049, "band_gap_eV": 0.0, "magnetic_order": "none"}, "measured": ["Measured at an unlisted temperature: a = 4.001 Å and c = 6.104 Å (Zeitschrift für Kristallographie 171, 23, 1985; COD 9008317). The relaxed volume is 0.6% smaller. In the measured cell, the relaxed fractional coordinates put every atom within 0.05 Å of its measured place."], "notes_on_the_results": {"notes": ["Relaxed Cu₂Sb: space group P4/nmm, 6 atoms in the primitive cell, 16.19 Å³ per atom, 8.51 g/cm³", "Neighbours: Cu1 has 8 Cu (4 at 2.60 and 4 at 2.82 Å) and 4 Sb at 2.68 Å [cuboctahedron]. Cu2 has 4 Cu at 2.60 Å and 5 Sb (1 at 2.66 and 4 at 2.82 Å). Sb has 9 Cu (1 at 2.66, 4 at 2.68 and 4 at 2.82 Å). The shortest Sb–Sb distance is 3.80 Å.", "Formation energy: −0.049 eV per atom, from fcc Cu (space group Fm-3m) and rhombohedral Sb (space group R-3m).", "Magnetism: no moments. No lower state with moments came from a search in r²SCAN.", "r²SCAN had relaxed the crystal to 16.14 Å³ per atom.", "Band gap (r²SCAN0): none, so it is a metal."]}, "run_times": {"this_calculation": ["r²SCAN single point, 7 runs (6 atoms): from 5 s (384 k-points, light settings) to 15 s (384 k-points, spin-polarised, light settings) on 4 vCPUs (AMD EPYC), summing to 67 s.", "r²SCAN relaxation (6 atoms, 384 k-points, 4 steps): 16 s on 4 vCPUs (AMD EPYC).", "r²SCAN0 relaxation (6 atoms, 128 k-points, 5 steps): 2.2 min on 16 vCPUs (AMD EPYC).", "Together these used 42 vCPU-minutes."]}}